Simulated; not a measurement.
{"formula": "BS", "space_group": "P-3m1", "property": "band gap under pressure", "method": {"name": "r²SCAN+rVV10, from cells of slightly less and more volume with the shape and atoms relaxed, at 0 K", "program": "dft", "known_error": "In our tests of r²SCAN on nine mostly stiff crystals without moments, the gap's dE/d ln V was on average 1.0 eV from the measured one and its dE/dP 7 meV per GPa, though a soft crystal's error per GPa can be many times that."}, "notes": ["Its molecules, chains or layers are only weakly bound to one another, so the modulus, and any slope per GPa, is rough.", "The remaining notes are on the crystal's structure and ground state.", "The gap in r²SCAN+rVV10 is typically 20 to 30% too narrow, by our tests."], "caution": "Some of these results are doubtful; see the notes after them.", "structure": {"cell": {"a": 3.051, "c": 6.908}, "sites": [["B", "2c", 0, 0, 0.1229], ["S", "2d", "1/3", "2/3", 0.2437]], "relaxed_in": "r²SCAN+rVV10", "starting_structure": "a calculated one from the Alexandria database"}, "values": {"gap_slope_with_pressure_meV_per_GPa": null, "gap_slope_with_log_volume_eV": null, "least_direct_gap_slope_with_log_volume_eV": null, "hydrostatic_bulk_modulus_GPa": 29.6}, "measured": ["Measured on BS (rhombohedral r-BS, R-3m): bulk modulus 42.2 GPa (powder, 300 K, synchrotron X-ray diffraction in diamond anvil cell)."], "ground_state": {"method": "r²SCAN+rVV10", "program": "dft", "energy_above_hull_meV_per_atom": 0, "band_gap_eV": 2.3, "magnetic_order": "none"}, "notes_on_the_results": {"notes": ["With 2% less and more volume (steps of 0.02 in ln V), and the shape and atoms relaxed, the pressure changes by +0.68 and −0.51 GPa, which is a bulk modulus of 29.6 GPa. Each 1% of volume changes a by 0.06% and c by 0.88%.", "The r²SCAN+rVV10 gap changes by −123 meV when squeezed and by +110 meV when stretched. Those make no single slope. The squeezed side alone gives a dE/d ln V of 6.13 eV and the stretched side 5.50, and neither counts as a result.", "The least direct gap changes by −109 meV when squeezed and by +93 meV when stretched. Those make no single slope. The squeezed side alone gives a dE/d ln V of 5.47 eV and the stretched side 4.65, and neither counts as a result."]}, "run_times": {"this_property": ["r²SCAN+rVV10 relaxation in a fixed cell, 5 runs (4 atoms, 864 k-points): from 5 s (2 steps) to 15 s (4 steps) on 4 vCPUs (Intel Xeon), summing to 49 s.", "r²SCAN+rVV10 single point with band energies, 3 runs (4 atoms, 243 k-points): from 6 s (bands at 70 k-points) to 7 s (bands at 83 k-points) on 4 vCPUs (Intel Xeon), summing to 19 s.", "Together these used 4.5 vCPU-minutes."]}}